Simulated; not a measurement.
{"formula": "MnAu", "space_group": "P4/mmm", "property": "magnetocrystalline anisotropy and orbital moments", "method": {"name": "r²SCAN with spin–orbit coupling, in the projected form, by second variation, summed by tetrahedra", "program": "dft", "known_error": "On 20 ferromagnetic metals in our tests, given their measured structures and orders, it had the measured easy direction for 16 and the anisotropy constant within a factor of two for 10, but another order can reverse its sign. r²SCAN has no unique form for spins that can tilt. On 60 random magnets with small cells, in the DFT code but with smearing, older PAW data and coarser k-meshes, the spin–orbit part in its multicollinear form, which we trust less, differed from the projected form's by a median of 21%, and had the other sign for 6. In the projected form, second variation came within 10% of self-consistent runs for 56 of the 58 of those that had both."}, "notes": ["In the calculated order, spins are opposed in all of the Mn–Mn pairs at 3.05 Å and in none at 3.28 Å. The real crystal's pattern can be another.", "With so heavy an element, second variation can be a third off a self-consistent result.", "The remaining notes are on the crystal's structure and ground state.", "r²SCAN can give a metal moments that are too large, or that the real one lacks, and can choose the wrong order.", "r²SCAN's large moments on Mn made several metals' volumes over 5% too large in our tests."], "values": {"anisotropy_constant_MJ_per_m3": -19.4, "anisotropy_energy_meV_per_magnetic_atom": -4.0, "easy_plane_at_right_angles_to": "c", "direction_is_clear_of_the_k_point_error": true, "orbital_moments_μB": {"spins along c": {"Mn": 0.011}, "spins along a": {"Mn": -0.008}}}, "structure": {"cell": {"a": 3.283, "c": 3.052}, "sites": [["Mn", "1a", 0, 0, 0], ["Au", "1d", 0.5, 0.5, 0.5]], "relaxed_in": "r²SCAN", "starting_structure": "a calculated one from the Materials Project"}, "ground_state": {"method": "r²SCAN", "program": "dft", "energy_above_hull_meV_per_atom": 0, "magnetic_order": "antiferromagnetic"}, "notes_on_the_results": {"notes": ["Spin–orbit coupling is added to the collinear state by second variation. In r²SCAN the spin moments within atomic spheres are Mn ±4.21 μB.", "The spins lie in the plane at right angles to c. Along c they cost 3.98 meV per magnetic atom more, so K = −19.39 MJ/m³, to within about 0.29 from the k-points and how they are summed.", "In meV per magnetic atom, the energy along a less that along c is made of −3.81 from spin–orbit coupling in second variation with smearing, +0.03 from removing the smearing and −0.20 from the dipolar fields between the atoms (without a sample's shape). Half the change in each element's spin–orbit energy is Mn +0.21, Au −3.74. That splits what two elements cause together equally between them, and would add up to the first part if second order were exact.", "Orbital moments are means over a site's atoms, projected on orthogonalised (Löwdin) atomic orbitals, in second variation, and positive where parallel to the atom's spin.", "The dipolar part is summed over the spin density of the run without spin–orbit coupling. It leaves out each atom's field on itself, taking an atom to be all the points that lie nearest to it.", "In its projected form, r²SCAN sees the spin density only along the direction that is being tested, so a tilt of the spins away from that direction has no exchange field.", "The finest k-mesh has 4,608 points. The directions' energies are summed on it by tetrahedra, which have no smearing but converge more slowly with the k-mesh. The density, the spin and orbital moments and the elements' shares have a Gaussian smearing of 0.1 eV. The PAW data and the cutoff, of 528 eV, are the defaults of the DFT code.", "The anisotropy is for 0 K, and includes the dipolar energy. We haven't tested the orbital moments against measurements. The anisotropy belongs to the distorted crystal, and can be quite different in space group Pm-3m, with which the relaxation began.", "The remaining notes are on the crystal's structure and ground state.", "The crystal's relaxation began in space group Pm-3m with 2 atoms in the primitive cell, and didn't keep that symmetry."]}, "run_times": {"this_property": ["r²SCAN single point (4 atoms, 576 k-points, spin-polarised): 22 s on 4 vCPUs (Intel Xeon).", "NumPy and SciPy, dipolar sum over the spin density: 4 s on 4 vCPUs (Intel Xeon).", "r²SCAN single point with force-theorem magnetic anisotropy, continued from the converged state (4 atoms, 576 k-points, 4,608-point k-mesh for the non-self-consistent bands, spin-polarised): 3.2 min on 4 vCPUs (Intel Xeon).", "Together these used 14 vCPU-minutes."]}}